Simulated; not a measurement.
{"formula": "LiYb2OsO6", "space_group": "P2_1/c", "property": "Mössbauer parameters", "of": {"nucleus": "189Os"}, "method": {"name": "r²SCAN", "program": "dft", "known_error": "These runs use the DFT code's usual PAW data, as the ground state did."}, "notes": ["The parameters are for atoms at rest. Velocities are for the γ ray of 36.2 keV. The coupling is eQVzz, for the ground level's tabulated quadrupole moment Q of +860 mb (Stone, IAEA, INDC(NDS)-0833, 2021).", "The hyperfine field rests on the calculated magnetic order, leaves out its orbital and dipolar parts, which can be as large, and isn't given as a value. It has hardly been tested at this nucleus, and may be several times off.", "The isomer shift is against a source of ¹⁸⁹Ir, from the density at the nucleus by a straight line that is fitted to the measured shifts of 5 sites. So few sites, none of them in an alloy, make the known error itself unsure, and three of them are complex ions, which we calculated in salts of our own choice. We haven't compared this nucleus's calculated couplings with measured ones.", "Spin–orbit coupling is left out, which can move the gradients at and beside Yb and Os. In our tests it moved some heavy elements' by next to nothing, and Bi's in Bi₂Se₃ by over half.", "The gradients are those of the magnetic state, whose order, uneven filling of the orbitals or slight distortion can give a site a gradient or an asymmetry that the structure's symmetry forbids.", "The gradient at Os depends on how its open d shell is filled, which spin–orbit coupling, left out here, can change. In our tests on four salts of Fe with nearly degenerate d orbitals, the splittings were mostly 1.6 to 3 times too large.", "The remaining notes are on the crystal's structure and ground state.", "r²SCAN binds trivalent Yb too weakly, by about 0.6 eV for each Yb atom beyond its usual error, and divalent YbCl₂ by 0.4, in our tests against measurement. It also puts Yb's filled 4f levels too high, which narrows the gap of a compound of divalent Yb or closes it.", "Beside the open 4f shell of trivalent Ce, Eu or Yb, the gap in r²SCAN usually opens at the 4f levels, and was 4 to 8 times too narrow in our tests on five oxides.", "The magnetic orders were compared without spin–orbit coupling, which is strong on Os, and can change which is lowest.", "r²SCAN can choose the wrong magnetic order, or give one to a crystal that really has none."], "caution": "The crystal's structure or ground state is in some doubt; see the notes after the results.", "structure": {"cell": {"a": 5.238, "b": 5.626, "c": 9.104, "beta": 124.18}, "sites": [["Li", "2a", 0, 0, 0], ["Yb", "4e", 0.2252, 0.079, 0.7503], ["Os", "2d", 0.5, 0, 0.5], ["O", "4e", 0.1389, 0.183, 0.4425], ["O", "4e", 0.2594, 0.7058, 0.4336], ["O", "4e", 0.3809, 0.0455, 0.2574]], "relaxed_in": "r²SCAN", "starting_structure": "a guess, made by putting other elements into another crystal's structure, and relaxing or resizing it with learned potentials"}, "values": {"sites": {"Os": {"isomer_shift_mm_per_s": -0.44, "quadrupole_coupling_mm_per_s": 3.3, "Vzz_1e21_V_per_m2": 4.63, "asymmetry": 0.71, "Vzz_axis": "at 60° to its shortest bond (to O)", "contact_hyperfine_field_T": null}}}, "ground_state": {"method": "r²SCAN", "program": "dft", "energy_above_hull_meV_per_atom": 0, "magnetic_order": "antiferromagnetic", "kind_of_order_is_decided_in_this_method": false}, "notes_on_the_results": {"notes": ["At Os the calculation gives a contact hyperfine field of size 93.3 T.", "By Löwdin's projections in the DFT code, Os's d orbitals hold 5.72 electrons, and dxy + dx²−y² − (dxz + dyz)/2 − dz² is +0.04, with z along the axis of Vzz. These counts move charge from anions to cations, so they compare only between sites with like neighbours, and to about 0.03 electron. A positive imbalance makes Vzz more positive, but uneven p orbitals, which aren't counted, often outweigh it.", "The remaining notes are on the crystal's structure and ground state.", "The magnetic order is undecided, since the lowest states are too close to rank with confidence."]}, "run_times": {"this_property": ["r²SCAN single point with electric field gradients (20 atoms, 180 k-points, spin-polarised): 10 min on 4 vCPUs (Intel Xeon).", "r²SCAN single point (20 atoms, 180 k-points, spin-polarised): 22 min on 16 vCPUs (Intel Xeon).", "Together these used 6.5 vCPU-hours."]}}